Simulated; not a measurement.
{"series": "A molecule parts over two of the surface's atoms (the proton's relay: H₂O; the surface: GaN(10-10), with one F on each top Ga and one H on each top N; the atoms to which its halves are drawn: Ga and NH)", "what_changes": "the etchant", "about": "These values are gathered from the members' own records, and the series may have further members that aren't given here. A pair of members is compared in the methods that have both. The methods disagree on it if two put it in opposite orders, each by more than any stated margin, and it's otherwise too close to tell if one is within that margin. Signs are counted likewise. A percentage is null where the mean size is within the margin. Agreement between methods doesn't show that they're right.", "quantities": [{"quantity": "the adsorption energy, in eV", "methods_and_checks": ["Plane-wave PAW DFT on slabs in VASP 6.6.1, with no zero-point terms. A learned potential proposed the structures, r²SCAN+rVV10 converged them, and any other method is a single point on those. This sort of step hasn't been checked against measurements. Where 17 saddles from the same search were set against experiments, mostly for small molecules on silicon and metals, r²SCAN+rVV10's energy from the gas was off by 0.38 eV on average (70% of their mean size), and too low in 16. These checks, and any counts of repeated searches, are from calculations in our DFT code, another code. The quickest 26 of 28 steps that were searched afresh in both codes had the same sort of outcome, though in one a search found only a part of the path. Their r²SCAN+rVV10 barriers and other energies differed by a mean 0.018 eV (under 2%), and by at most 0.05 eV but for two reaction energies (0.13 and 0.28 eV), whose searches probably found different products. The other 2 weren't compared. RPBE has no dispersion term, so can put a state that dispersion binds, as it does a large adsorbed molecule, far too high. The methods' agreement is therefore also counted without it."], "members": [{"member": "HCl", "note": "Its own record lists a doubt.", "r²SCAN+rVV10": -1.2, "HSE06-D3(BJ)": -1.1, "rev-vdW-DF2": -1.03, "RPBE": -0.27}, {"member": "HF", "note": "Its own record lists a doubt. Its path starts with one bond already parted, for which no saddle was located.", "r²SCAN+rVV10": -1.41, "HSE06-D3(BJ)": -1.26, "rev-vdW-DF2": -1.23, "RPBE": -0.63}], "agreement": {"margin": 0.03, "all methods but RPBE": {"on_each_member's_sign": {"agree": 2, "disagree": 0}, "on_each_pair's_order": {"agree": 1, "disagree": 0}}, "all methods": {"on_each_member's_sign": {"agree": 2, "disagree": 0}, "on_each_pair's_order": {"agree": 1, "disagree": 0}}, "HSE06-D3(BJ) against r²SCAN+rVV10": {"on_each_member's_sign": {"agree": 2, "disagree": 0}, "on_each_pair's_order": {"agree": 1, "disagree": 0}, "mean_difference": 0.125, "mean_absolute_difference_as_percent_of_the_mean_size": 9.6, "mean_absolute_difference_in_changes_between_members_as_percent_of_their_mean_size": 23.8}, "rev-vdW-DF2 against r²SCAN+rVV10": {"on_each_member's_sign": {"agree": 2, "disagree": 0}, "on_each_pair's_order": {"agree": 1, "disagree": 0}, "mean_difference": 0.175, "mean_absolute_difference_as_percent_of_the_mean_size": 13.4, "mean_absolute_difference_in_changes_between_members_as_percent_of_their_mean_size": 4.8}, "RPBE against r²SCAN+rVV10": {"on_each_member's_sign": {"agree": 2, "disagree": 0}, "on_each_pair's_order": {"agree": 1, "disagree": 0}, "mean_difference": 0.855, "mean_absolute_difference_as_percent_of_the_mean_size": 65.5, "mean_absolute_difference_in_changes_between_members_as_percent_of_their_mean_size": 71.4}}}, {"quantity": "the reaction energy, in eV", "methods_and_checks": ["Plane-wave PAW DFT on slabs in VASP 6.6.1, with no zero-point terms. A learned potential proposed the structures, r²SCAN+rVV10 converged them, and any other method is a single point on those. This sort of step hasn't been checked against measurements. Where 17 saddles from the same search were set against experiments, mostly for small molecules on silicon and metals, r²SCAN+rVV10's energy from the gas was off by 0.38 eV on average (70% of their mean size), and too low in 16. These checks, and any counts of repeated searches, are from calculations in our DFT code, another code. The quickest 26 of 28 steps that were searched afresh in both codes had the same sort of outcome, though in one a search found only a part of the path. Their r²SCAN+rVV10 barriers and other energies differed by a mean 0.018 eV (under 2%), and by at most 0.05 eV but for two reaction energies (0.13 and 0.28 eV), whose searches probably found different products. The other 2 weren't compared. RPBE has no dispersion term, so can put a state that dispersion binds, as it does a large adsorbed molecule, far too high. The methods' agreement is therefore also counted without it."]}]}